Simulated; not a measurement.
{"formula": "LaNiAgGe2", "space_group": "I-4m2", "property": "optical response and colour of a metal", "method": {"name": "r²SCAN", "program": "dft", "known_error": "In our tests on 21 metals, its reflectance near 633 nm missed the measured one by 4 percentage points in the median, but by 19 to 28 in copper, TiN and AuAl₂, and in an earlier test by 38 in VN."}, "notes": ["The spectrum is that of independent particles, without local fields or spin–orbit coupling. The free electrons' damping isn't calculated, but taken as 0.1 eV. The transitions between bands are smeared by 0.1 eV, and their lifetimes, which would smooth peaks and dips, are left out.", "A reflectance is a flat surface's at normal incidence, and the colour is that of its mirror reflection in daylight. They and ε are means over polarisations. The film is free-standing and has that mean ε, and the sunlight is AM1.5G. The sphere is far smaller than the wavelength, and a value for a range is a mean over photon energy. The dip is the lowest clear local minimum from 390 to 750 nm, and its place is only rough.", "r²SCAN puts the filled d bands of Ag too high, so any transitions from them begin too low, in a true metal by some tenths of an eV. r²SCAN misplaces the f levels of La, so the transitions from or to them are unreliable.", "The lowest plasmon is taken as the first energy at which ε₁ rises through zero with an ε₂ under 2, or under 5 if that zero is sharp. The strongest peak of energy loss can lie far higher. Over 8 eV ε₁ often grazes zero, so the plasmon can be many eV wide, and another zero could have counted. Its energy hasn't been tested against measurement."], "values": {"unscreened_plasma_energy_of_free_electrons_eV": 4.89, "least_unscreened_plasma_energy_over_polarisations_eV": 4.27, "polarisation_of_plasmon_and_onset": "along c", "lowest_plasmon_eV": 13.95, "interband_onset_eV": null, "reflectance_percent": {"450 nm": 47, "550 nm": 46, "633 nm": 44, "650 nm": 44}, "permittivity_at_633_nm": {"ε1": 4.6, "ε2": 14}, "dip_in_reflectance": {"wavelength_nm": 690, "reflectance_percent": 43}, "interband_ε2": {"0.5 eV": 25, "0.75 eV": 27, "1 eV": 17, "1.25 eV": 12, "1.5 eV": 13, "2 eV": 14, "3 eV": 10, "5 eV": 9.3}, "colour_CIELAB": {"L*": 74, "a*": -2, "b*": 0, "C*": 2}, "sunlight_absorbed_by_an_opaque_piece_percent": 48, "daylight_through_a_10_nm_film_percent": 29, "width_of_hyperbolic_range_eV": 0.0, "absorption_of_a_small_sphere_in_water_um2_per_um3": {"400 to 700 nm": 17, "700 to 1350 nm": 8.7}, "mean_interband_ε2_from_800_to_2500_nm": 18}, "structure": {"cell": {"a": 4.306, "c": 10.298}, "sites": [["La", "2a", 0, 0, 0], ["Ni", "2c", 0, 0.5, 0.25], ["Ag", "2d", 0, 0.5, 0.75], ["Ge", "4e", 0, 0, 0.3774]], "relaxed_in": "r²SCAN", "starting_structure": "a guess, made by putting other elements into a known structure and scaling its cell"}, "ground_state": {"method": "r²SCAN", "program": "dft", "energy_above_hull_meV_per_atom": 125, "magnetic_order": "none"}, "notes_on_the_results": {"notes": ["The free electrons' plasma energy is 4.89 eV (4.3 across c and 5.9 along c). The plasmon is given for light polarised along c, where the crystal conducts best. That polarisation's ε₁ first rises through zero at 1.72 eV, but with an ε₂ of 15 that is too damped to count as a plasmon. The lowest zero that is sharp, or has little loss, is the plasmon at 13.95 eV.", "Up to 8 eV, the mean ε₂ of the transitions between bands has local peaks of 28 at 0.6 eV, 15 at 2.3 eV and 13 at 4.6 eV. For light polarised along c, the ε₂ of the transitions between bands is already over 1 at 0.3 eV, the lowest energy that is looked at, so no onset is given. A clear window, in which it stays under 1 just above the plasmon, is looked for only where the plasmon lies under 5 eV.", "At 633 nm, depending on the polarisation, it reflects 43% across c and 47% along c, a contrast of 4 points.", "The absorption of a small sphere of it in water has no strong, clear peak between 0.5 and 5 eV, but rises to 57 μm² per μm³ by 5 eV. The sphere's plasmon needs ε₁ near −3.5 and a small ε₂.", "From 2.28 eV to 3.07 eV, ε₁ is negative for one polarisation and positive for another, and that is the widest of several such stretches. But to count as hyperbolic it has to be larger in size than ε₂ in both, and no such range is 0.05 eV wide. Within that stretch it comes nearest at 2.50 eV, where ε is 3.7 + 15i across c and −3.3 + 14i along c."]}, "run_times": {"this_property": ["r²SCAN single point with independent-particle optics (5 atoms, 600 k-points, 85 bands, k·p interpolation between the k-points): 57 s on 4 vCPUs (AMD EPYC)."]}}